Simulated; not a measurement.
{"formula": "LaAgAuSn", "space_group": "F-43m", "property": "relaxed structure and formation energy", "method": {"name": "r²SCAN", "program": "dft", "known_error": "On alloys and other crystals with few anions or none in our tests, it missed measured formation enthalpies by 0.05 eV per atom and volumes by 1.5% on average. Its competing phases and elements may have used any of our builds. Put on one zero, their energies agreed within 0.13 meV per atom in nine of ten, but about one magnetic run in fifty ended in another state."}, "notes": ["A learned potential took the relaxation's first steps, and DFT finished it. No distortion of lower symmetry was looked for, except any that an order of spins or orbitals brings, so the crystal may be unstable against one.", "The values with spin–orbit coupling rest on a further run, with no atom moved. All the others leave it out.", "The hull is built from a list of measured and predicted phases of these elements, in the same method. Most of those were relaxed by a learned potential and then loosely by DFT, which in a few left the potential's cell as it was.", "In our tests the cohesive energies of 22 transition metals missed by 0.4 eV per atom on average, and a compound carries its elements' errors in proportion.", "The states at the Fermi level are averaged over about 0.1 eV.", "The formation energy is relative to double hcp La, fcc Ag, fcc Au and grey Sn.", "Our list of phases has no other structure of this formula, so none was compared.", "r²SCAN puts grey tin, the reference for Sn, about 0.1 eV per atom too far below white tin, the metal (against the real difference in Mehl et al., arXiv:2010.07168). So a metal's formation energy can be about 0.1 eV too high for each Sn atom, as our fit to measured intermetallics also finds, with a wide scatter. That changes its energy above the hull only where elemental Sn is a competing phase."], "structure": {"cell": {"a": 7.216}, "sites": [["La", "4a", 0, 0, 0], ["Ag", "4c", 0.25, 0.25, 0.25], ["Au", "4d", 0.75, 0.75, 0.75], ["Sn", "4b", 0.5, 0.5, 0.5]], "relaxed_in": "r²SCAN", "before_relaxation": {"source": "a calculated one from the Alexandria database", "space_group": "F-43m", "cell": {"a": 7.251}, "sites": [["La", "4a", 0, 0, 0], ["Ag", "4c", 0.25, 0.25, 0.25], ["Au", "4d", 0.75, 0.75, 0.75], ["Sn", "4b", 0.5, 0.5, 0.5]]}}, "values": {"formation_energy_eV_per_atom": -0.577, "energy_above_hull_meV_per_atom": 140, "cohesive_energy_eV_per_atom": 3.95, "band_gap_eV": 0.0, "states_at_fermi_level_per_eV_per_atom": 0.41, "unenhanced_sommerfeld_coefficient_mJ_per_K2_per_mol_of_atoms": 0.97, "density_g_per_cm3": 9.94, "volume_Å3_per_atom": 23.48, "magnetic_order": "none", "formation_energy_with_spin_orbit_eV_per_atom": -0.576, "band_gap_with_spin_orbit_eV": 0.0, "states_at_fermi_level_with_spin_orbit_per_eV_per_atom": 0.41, "dimensions_of_bonding": 3, "is_polar": false, "nearest_neighbours_Å": {"Ag–Sn": 3.12, "La–Ag": 3.12, "La–Au": 3.12}, "neighbours": {"La": "4 Ag at 3.12 Å, 4 Au at 3.12 Å and 6 Sn at 3.61 Å", "Ag": "4 La at 3.12 Å, 4 Sn at 3.12 Å and 6 Au at 3.61 Å", "Au": "4 La at 3.12 Å, 4 Sn at 3.12 Å and 6 Ag at 3.61 Å", "Sn": "4 Ag at 3.12 Å, 4 Au at 3.12 Å and 6 La at 3.61 Å"}, "lowest_mixture_of_other_formulas": [{"formula": "LaAuSn", "space_group": "P6_3mc", "share_of_atoms": 0.75, "formation_energy_eV_per_atom": -0.956, "structure_is_from": "the Materials Project"}, {"formula": "Ag", "share_of_atoms": 0.25}], "energy_above_that_mixture_meV_per_atom": 140}, "notes_on_the_results": {"notes": ["No lower state came from starting with parallel spins."]}, "run_times": {"relaxation_and_ground_state": ["The learned potential PET-MAD, first guess at the structure, which DFT may not use (4 atoms): 11 s on 4 vCPUs (AMD EPYC).", "r²SCAN single point, 4 runs (4 atoms): from 6 s (5×5×5 k-mesh, spin-polarised) to 8 s (7×7×7 k-mesh, spin-polarised, light settings) on 4 vCPUs (AMD EPYC), summing to 27 s.", "r²SCAN relaxation, 2 runs (4 atoms): 10 s (432 k-points, 4 steps) and 16 s (13×13×13 k-mesh, 3 steps) on 4 vCPUs (AMD EPYC).", "r²SCAN single point with band energies (4 atoms, 8×8×8 k-mesh, bands at 96 k-points): 10 s on 4 vCPUs (AMD EPYC).", "r²SCAN single point with density of states (4 atoms, 11×11×11 k-mesh): 11 s on 4 vCPUs (AMD EPYC).", "r²SCAN+SOC single point with density of states (4 atoms, 11×11×11 k-mesh): 7 s on 16 vCPUs (AMD EPYC).", "Together these used 7.5 vCPU-minutes."]}}